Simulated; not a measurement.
{"title": "Hydrogen abstraction by a radical, on β-Si₃N₄(0001) with 6.0 NH₂ and 6.0 NH per nm²: first SiH₂I₂ binds at N–H and loses I as HI; and in this step the radical N takes a hydrogen from the grafted group's central atom", "sort": "hydrogen abstraction by a radical", "process": "Steps of this sort occur in a plasma's half-cycle of atomic layer deposition. These molecules and this surface are one of many combinations that were calculated for comparison, and need not be a working process.", "equation": "N–SiH₂I* + N → N–SiHI* + NH", "notation": "A star marks what is bound to the surface. The atoms before a grafted atom count the surface's hydrogens that its ligands have taken, and it may be bonded to more.", "surface": "β-Si₃N₄(0001) with 6.0 NH₂ and 6.0 NH per nm², carrying the product of N–H* + SiH₂I₂ → N–SiH₂I* + HI. Its Si atom is bonded to one NH of the face's own", "molecules": ["SiH₂I₂, diiodosilane", "N, nitrogen atom"], "series": [{"series": "on β-Si₃N₄(0001) with 6.0 NH₂ and 6.0 NH per nm²: first SiH₂I₂ binds at N–H and loses I as HI; and in this step the radical R takes a hydrogen from the grafted group's central atom", "what_changes": "the radical R", "here": "N"}], "method": {"slab": "The slab was cut from the bulk crystal, with five atomic planes. Its lowest layers are held at the bulk's places, and their cut bonds are capped with H. Its top was annealed with the learned potential PET-MAD-S 1.6, and r²SCAN+rVV10 then chose among several forms. The cell has r²SCAN+rVV10's own lattice constants. The crystal's own narrow channels run straight through the slab, to its held back. For this record DFT relaxed all but the 60 held atoms of the slab's 162 (Si₄₆N₆₉H₄₆I), in a periodic cell of 13.16 by 13.16 Å at 120° (1.50 nm²) that is 25 Å high. Any DFT that went into making the slab beforehand, as for its lattice constants, was done in our DFT code, another plane-wave PAW code.", "dft": "Plane-wave PAW DFT in VASP 6.6.1, with a cutoff of 500 eV, the Γ point alone, Gaussian smearing of 0.01 eV and a dipole correction. Each gas is one molecule in a box, at the same cutoff. The PAW datasets are VASP's H_GW, I, N_GW_new and Si, whose projectors are applied in real space on slabs. Structures were converged on r²SCAN+rVV10's own forces, to 0.03 eV/Å unless a doubt says otherwise, by our optimiser, in which a learned potential only chooses the next point. Each energy is then a single point from a fresh start, with its total moment held at a whole number. Where a closed shell on a slab had orbitals that polarise easily, or a narrow gap, a start with opposed moments was tried too, and a triplet if that won, if the gap was narrow or, in r²SCAN+rVV10, if one atom had filled and empty levels close together. A molecule with a small gap was tried at other total moments. Other methods began from r²SCAN+rVV10's moments, and on a slab kept an open shell's total. The lowest state is given, and that search can miss a lower one. The values in HSE06-D3(BJ), rev-vdW-DF2 and RPBE are such single points on r²SCAN+rVV10's structures, and not those methods' own minima or saddles. RPBE has no dispersion term, so can put a state that dispersion binds, as it does a large adsorbed molecule, far too high. Short launches in RPBE start each run, seed its spins, and print the charges of r²SCAN+rVV10's orbitals, which they then hold still. Their energies and forces, of which VASP can warn, aren't used.", "search": "The radical was set down by rule at the 2 most open sites, and the path was sought in DFT from there, with no wider search. Each saddle has a negative curvature in DFT, and was followed down on both sides. Another path, or another reaction altogether, may exist.", "clusters": "A value “on a cluster” is the slab's in HSE06-D3(BJ), plus the named method's less HSE06-D3(BJ)'s on H4IN2Si, which is cut from each structure around the reacting atoms, with H on its 1 cut bonds. A gas is its own cluster. Those runs are PySCF's, all-electron and scalar-relativistic (X2C), with density fitting and no counterpoise correction. The functionals are in x2c-TZVPPall with added diffuse functions, and the VV10 and rVV10 terms are evaluated on densities that were converged without them. CCSD(T) is on restricted Hartree–Fock orbitals in x2c-TZVPPall, with a frozen core, and without the empty natural orbitals that MP2 and HSE06 hardly fill. MP2 adds those orbitals and the step to x2c-QZVPPall with diffuse functions, without extrapolating. Whatever the cluster leaves out, such as most of a molecule's binding by dispersion, stays the hybrid's. In six other cases, ωB97M-V's values on a cluster lay a mean 0.07 eV (6%) from its values on the whole slab in our DFT code, mostly binding more, and 0.19 eV (25%) for one adsorption.", "zero_point_terms": "They are harmonic, from the vibrations of 7 atoms at and around the reacting bonds, with all the others held. Each is for r²SCAN+rVV10's own states, and needn't suit a method whose value is between others. DFT's are from central differences of 0.03 Å, which soften the turning of an X–H, so that a free H₂'s or HF's reads up to about 200i cm⁻¹. "}, "known_errors": ["This sort of step hasn't been checked against measurements. Where 17 of our saddles' energies from the gas were set against experiments, mostly for small molecules on silicon and metals, r²SCAN+rVV10 was off by 0.38 eV on average (70% of their mean size), and too low in 16. On the same structures the error was 0.30 eV (55%) in rev-vdW-DF2, 0.28 eV (51%) in RPBE. These checks, and any counts of repeated searches, are from calculations in our DFT code, another code. On our DFT code's structures for 81 cases, VASP's barriers and energies differed from that code's by a mean 0.016 eV in r²SCAN+rVV10 (1.4% of their mean size), by 0.009 eV or less in HSE06-D3(BJ) and RPBE (under 1%), and by 0.031 eV in rev-vdW-DF2 (3%). In the 38 quickest of 64 cases that were repeated whole, r²SCAN+rVV10's values differed by a median 0.013 eV (1%). But three of those searches ended with another path or site, and had values up to fourfold, or 1.5 eV, apart.", "In our DFT code, a finer k-mesh moved barriers and reaction energies by under 0.01 eV on average (under 1%), and by 0.17 eV at most.", "Energies are electronic ones, extrapolated to no smearing, with no zero-point, thermal or entropy terms and no spin–orbit coupling. They hold for this slab and coverage, and the slab's size wasn't varied for this case."], "reacting_bonds": {"site_and_mechanism": "from a SiH₂ bonded to one I and one N", "bonds_to_form": ["N163–H160"], "bonds_to_break": ["Si159–H160"]}, "outcome": "One saddle was found on the path.", "values": [{"quantity": "barrier", "definition": "The energy of the saddle less that of the path's start.", "eV": {"r²SCAN+rVV10": 0.36, "CCSD(T) on a cluster": null, "HSE06-D3(BJ)": 0.43, "rev-vdW-DF2": 0.21, "RPBE": 0.22, "ωB97M-V on a cluster": null}, "agreement": "The slab's 3 methods with dispersion span 0.22 eV, or 61% of r²SCAN+rVV10's value.", "zero_point_term_to_add_eV": {"r²SCAN+rVV10": -0.12}}, {"quantity": "saddle's energy from the gas", "definition": "The energy of the saddle less that of the reactants apart. It's negative where the saddle lies below the gas's level.", "eV": {"r²SCAN+rVV10": 0.25, "CCSD(T) on a cluster": null, "HSE06-D3(BJ)": 0.35, "rev-vdW-DF2": 0.08, "RPBE": 0.26, "ωB97M-V on a cluster": null}, "agreement": "The slab's 3 methods with dispersion agree on the sign, and span 0.27 eV, or 108% of r²SCAN+rVV10's value. RPBE, without dispersion, has the same sign as r²SCAN+rVV10.", "zero_point_term_to_add_eV": {"r²SCAN+rVV10": -0.1}}, {"quantity": "reverse barrier", "definition": "The energy of the saddle less that of the path's end.", "eV": {"r²SCAN+rVV10": 0.25, "CCSD(T) on a cluster": null, "HSE06-D3(BJ)": 0.37, "rev-vdW-DF2": 0.22, "RPBE": 0.33, "ωB97M-V on a cluster": null}, "agreement": "The slab's 3 methods with dispersion span 0.15 eV, or 60% of r²SCAN+rVV10's value.", "zero_point_term_to_add_eV": {"r²SCAN+rVV10": -0.09}}, {"quantity": "largest rise", "definition": "Each method's own largest rise from one state to a later one, between the reactants and the products, among the states that it calculated. In r²SCAN+rVV10 it's from the path's start to the saddle.", "eV": {"r²SCAN+rVV10": 0.36, "CCSD(T) on a cluster": null, "HSE06-D3(BJ)": 0.43, "rev-vdW-DF2": 0.22, "RPBE": 0.26, "ωB97M-V on a cluster": null}, "agreement": "The slab's 3 methods with dispersion span 0.21 eV, or 58% of r²SCAN+rVV10's value.", "zero_point_term_to_add_eV": {"r²SCAN+rVV10": -0.12}}, {"quantity": "adsorption energy", "definition": "The energy of the path's start less that of the reactants apart. It's negative where the gas binds, before it reacts. That state is only where the aimed path led, and no other place was searched.", "eV": {"r²SCAN+rVV10": -0.11, "CCSD(T) on a cluster": null, "HSE06-D3(BJ)": -0.08, "rev-vdW-DF2": -0.13, "RPBE": 0.03, "ωB97M-V on a cluster": null}, "agreement": "The slab's 3 methods with dispersion agree on the sign, and span 0.05 eV, or 45% of r²SCAN+rVV10's value.", "zero_point_term_to_add_eV": {"r²SCAN+rVV10": 0.01}}, {"quantity": "reaction energy", "definition": "The energy of the products apart less that of the reactants apart. It's negative where the step releases energy. The surface after was relaxed from this path's end, and may not be in its lowest form.", "eV": {"r²SCAN+rVV10": 0.22, "CCSD(T) on a cluster": null, "HSE06-D3(BJ)": 0.15, "rev-vdW-DF2": 0.09, "RPBE": -0.08, "ωB97M-V on a cluster": null}, "agreement": "The slab's 3 methods with dispersion agree on the sign, and span 0.13 eV, or 59% of r²SCAN+rVV10's value. RPBE, without dispersion, has the opposite sign to r²SCAN+rVV10.", "zero_point_term_to_add_eV": {"r²SCAN+rVV10": -0.05}}, {"quantity": "reaction energy before anything leaves", "definition": "The energy of the path's end less that of the reactants apart.", "eV": {"r²SCAN+rVV10": 0.0, "CCSD(T) on a cluster": null, "HSE06-D3(BJ)": -0.03, "rev-vdW-DF2": -0.14, "RPBE": -0.08, "ωB97M-V on a cluster": null}, "agreement": "The slab's 3 methods with dispersion span 0.14 eV.", "zero_point_term_to_add_eV": {"r²SCAN+rVV10": -0.02}}, {"quantity": "desorption energy of what leaves", "definition": "The energy of the products apart less that of the path's end. It includes the surface's relaxation afterwards, and no barrier to it was searched for.", "eV": {"r²SCAN+rVV10": 0.22, "CCSD(T) on a cluster": null, "HSE06-D3(BJ)": 0.18, "rev-vdW-DF2": 0.22, "RPBE": -0.01, "ωB97M-V on a cluster": null}, "agreement": "The slab's 3 methods with dispersion agree on the sign, and span 0.04 eV, or 18% of r²SCAN+rVV10's value.", "zero_point_term_to_add_eV": {"r²SCAN+rVV10": -0.04}}], "rate_constants": {"about": "log₁₀ of rates in s⁻¹ over one saddle at one site, by harmonic transition-state theory. Each takes its method's energies, and r²SCAN+rVV10's quantum vibrations of the atoms that the zero-point terms cover, with those under 50 cm⁻¹ raised to that. The spread is that of the methods with dispersion. It isn't the whole error, since tunnelling, other paths, anharmonic motion and the other atoms' entropy are left out. None is given where a barrier is too low for the theory, or from a molecule that the method binds by under 3kT. They haven't been checked against measurements, and aren't rates of growth or etching.", "tables": [{"of": "From the gas over the saddle. It's for a free site and an ideal gas at 1 Torr, and holds while adsorbed molecules mostly desorb again. None is given where they would mostly fill the site.", "rates": [{"celsius": 100, "log10_per_second": {"r²SCAN+rVV10": 2.4, "HSE06-D3(BJ)": 1.1, "rev-vdW-DF2": 4.7, "RPBE": 2.4}, "spread_in_decades": 3.6}, {"celsius": 200, "log10_per_second": {"r²SCAN+rVV10": 2.9, "HSE06-D3(BJ)": 1.9, "rev-vdW-DF2": 4.7, "RPBE": 2.8}, "spread_in_decades": 2.8}, {"celsius": 300, "log10_per_second": {"r²SCAN+rVV10": 3.2, "HSE06-D3(BJ)": 2.4, "rev-vdW-DF2": 4.7, "RPBE": 3.2}, "spread_in_decades": 2.3}, {"celsius": 400, "log10_per_second": {"r²SCAN+rVV10": 3.5, "HSE06-D3(BJ)": 2.8, "rev-vdW-DF2": 4.8, "RPBE": 3.4}, "spread_in_decades": 2.0}]}, {"of": "From the path's start over the saddle. The molecule can desorb instead, so this doesn't rank gases by how readily they react.", "rates": [{"celsius": 100, "log10_per_second": {"r²SCAN+rVV10": null, "HSE06-D3(BJ)": null, "rev-vdW-DF2": 10.8, "RPBE": null}}]}, {"of": "Backwards from the path's end over the saddle. The molecule can desorb instead, so this doesn't rank gases by how readily they react.", "rates": [{"celsius": 100, "log10_per_second": {"r²SCAN+rVV10": 9.3, "HSE06-D3(BJ)": 7.7, "rev-vdW-DF2": 9.8, "RPBE": null}, "spread_in_decades": 2.1}, {"celsius": 200, "log10_per_second": {"r²SCAN+rVV10": 9.7, "HSE06-D3(BJ)": 8.4, "rev-vdW-DF2": 10.1, "RPBE": null}, "spread_in_decades": 1.7}, {"celsius": 300, "log10_per_second": {"r²SCAN+rVV10": 10.0, "HSE06-D3(BJ)": null, "rev-vdW-DF2": 10.3, "RPBE": null}}, {"celsius": 400, "log10_per_second": {"r²SCAN+rVV10": 10.2, "HSE06-D3(BJ)": null, "rev-vdW-DF2": 10.5, "RPBE": null}}]}]}, "notes": ["A separate search over sites and conformers found no product of this equation alone that lies more than 0.05 eV below this path's.", "CCSD(T) on a cluster gave no energy for the arriving gas, the path's start, the saddle, the path's end and the leaving gas. A closed shell or a doublet on the cluster can't stand for the slab's spin.", "ωB97M-V on a cluster gave no energy for the arriving gas, the path's start, the saddle, the path's end and the leaving gas. A closed shell or a doublet on the cluster can't stand for the slab's spin.", "HSE06-D3(BJ)'s exact exchange is on VASP's coarser grid (PRECFOCK = Fast). "], "states": {"about": "All of these are r²SCAN+rVV10's, unless a key names another method. An atom's number is its place in the cell, and a bonded neighbour is any atom within about 1.3 times the sum of the covalent radii, which at a saddle can be a mere contact. Energies count from the surface before the step, with any arriving gas far away. An imaginary wavenumber is from DFT's curvature along a direction that the optimiser's model gave, so its size is roughly a lower limit. Stiff vibrations are the harmonic ones above 1300 cm⁻¹, of the atoms around the reacting bonds alone. An atom's moment is that within its Voronoi cell. A slab's gap and edges are those of the whole thin slab at its k-points, surface states and underside included, so they aren't the material's own. Where a molecule has no bound empty level, its LUMO is a state of its box. The dipole is the whole cell's, and is positive where its positive end is on top. Bader's charges are from VASP's smooth valence density, in basins that critic2 found, and in tests lay up to 0.23 e from those of our DFT code (about 6% of Si's, and 10% of H's). ", "in_order": [{"state": "the surface before the step", "is": "a minimum", "lengths_Å": {"Si159–H160": 1.48}, "stiff_vibrations_per_cm": [2228, 2238, 3247], "bonded_neighbours_Å": {"Si159": "H160 1.48, H161 1.48, N134 1.68, I162 2.50", "H160": "Si159 1.48"}, "bader_charges_e": {"Si159": 2.63, "H160": -0.65}, "gap_eV": {"r²SCAN+rVV10": 3.85, "HSE06-D3(BJ)": 4.44}, "band_edges_from_the_vacuum_eV": {"r²SCAN+rVV10": {"highest_filled": -4.8, "lowest_empty": -0.94}, "HSE06-D3(BJ)": {"highest_filled": -5.41, "lowest_empty": -0.97}}, "dipole_e_Å": 0.29}, {"state": "the arriving gas", "is": "an atom of N", "bonded_neighbours_Å": {"N163": "none"}, "bader_charges_e": {"N163": 0.0}, "moments_muB": {"molecule": 3.0, "N163": 3.0}}, {"state": "the path's start", "is": "a minimum", "energy_eV": -0.11, "lengths_Å": {"N163–H160": 2.87, "Si159–H160": 1.48}, "stiff_vibrations_per_cm": [2230, 2240, 3249], "bonded_neighbours_Å": {"Si159": "H160 1.48, H161 1.48, N134 1.68, I162 2.50", "H160": "Si159 1.48", "N163": "none"}, "bader_charges_e": {"Si159": 2.63, "H160": -0.65, "N163": -0.03}, "moments_muB": {"cell": 3.0, "N163": 2.9}, "gap_eV": {"r²SCAN+rVV10": 1.41, "HSE06-D3(BJ)": 2.41}, "dipole_e_Å": 0.26}, {"state": "the saddle", "is": "a saddle", "energy_eV": 0.25, "lengths_Å": {"N163–H160": 1.34, "Si159–H160": 1.71}, "angles_deg": {"Si159–H160–N163": 171}, "imaginary_wavenumber_per_cm": 1235, "stiff_vibrations_per_cm": [2185, 3119], "bonded_neighbours_Å": {"Si159": "H161 1.49, H160 1.71, N134 1.68, I162 2.49", "H160": "N163 1.34, Si159 1.71", "N163": "H160 1.34"}, "bader_charges_e": {"Si159": 2.24, "H160": -0.12, "N163": -0.23}, "moments_muB": {"cell": 3.0, "N163": 2.32, "H160": 0.2, "Si159": 0.19}, "gap_eV": {"r²SCAN+rVV10": 1.54, "HSE06-D3(BJ)": 2.52}, "dipole_e_Å": 0.19}, {"state": "the path's end", "is": "a minimum", "energy_eV": 0.0, "lengths_Å": {"N163–H160": 1.05, "Si159–H160": 2.84}, "stiff_vibrations_per_cm": [2150, 3091, 3129], "bonded_neighbours_Å": {"Si159": "H161 1.49, N134 1.68, I162 2.49", "H160": "N163 1.05", "N163": "H160 1.05"}, "bader_charges_e": {"Si159": 1.9, "H160": 0.36, "N163": -0.42}, "moments_muB": {"cell": 3.0, "N163": 1.81, "Si159": 0.51, "H160": 0.22, "I162": 0.14}, "gap_eV": {"r²SCAN+rVV10": 1.4, "HSE06-D3(BJ)": 2.38}, "dipole_e_Å": 0.19}, {"state": "the surface after the step", "is": "a minimum", "stiff_vibrations_per_cm": [2149, 3197], "bonded_neighbours_Å": {"Si159": "H161 1.49, N134 1.69, I162 2.50"}, "bader_charges_e": {"Si159": 1.9}, "moments_muB": {"cell": 1.0, "Si159": 0.59, "I162": 0.14}, "gap_eV": {"r²SCAN+rVV10": 1.87, "HSE06-D3(BJ)": 2.53}, "band_edges_from_the_vacuum_eV": {"r²SCAN+rVV10": {"highest_filled": -4.86, "lowest_empty": -2.99}, "HSE06-D3(BJ)": {"highest_filled": -5.42, "lowest_empty": -2.89}}, "dipole_e_Å": 0.24}, {"state": "the leaving gas", "is": "a molecule of NH", "lengths_Å": {"N163–H160": 1.04}, "stiff_vibrations_per_cm": [3248], "bonded_neighbours_Å": {"H160": "N163 1.04", "N163": "H160 1.04"}, "bader_charges_e": {"H160": 0.38, "N163": -0.38}, "moments_muB": {"molecule": 2.0, "N163": 1.85, "H160": 0.15}, "homo_lumo_gap_eV": {"r²SCAN+rVV10": 5.09, "HSE06-D3(BJ)": 6.36}}]}, "structures": {"about": "Positions in Å of the reacting groups and the atoms that hold them, with the vacuum along +z. The slab is periodic in its plane, so two bonded atoms may be printed a cell apart. The minima and saddles are r²SCAN+rVV10's.", "the path's start": "N134 2.00 8.89 14.40; Si159 2.26 9.30 16.01; H160 3.15 10.46 16.16; H161 2.77 8.13 16.76; I162 0.20 9.98 17.26; N163 5.92 10.98 16.74", "the saddle": "N134 1.97 8.86 14.38; Si159 2.35 9.12 16.00; H160 3.77 10.03 16.29; H161 2.55 7.81 16.67; I162 0.59 10.29 17.33; N163 4.96 10.56 16.59", "the path's end": "N134 1.98 8.88 14.39; Si159 2.45 9.22 15.97; H160 4.90 10.54 16.52; H161 2.73 7.93 16.67; I162 0.75 10.37 17.39; N163 5.82 11.04 16.59"}, "run_times": ["search for the lowest product with the learned potential PET-MAD and D3(BJ), 2 runs (163 to 164 atoms): 358 to 480 s each on 16 vCPUs (AMD EPYC, Intel Xeon).", "first guesses at the step's saddles with the learned potential PET-MAD and D3(BJ) (164 atoms): 903 s on 16 vCPUs (AMD EPYC).", "relaxations with a learned potential, and not DFT (162 atoms): 51 s on one shared H100.", "checks of the proposed structures with the learned potential PET-MAD and D3(BJ) (164 atoms): 40 s on 8 vCPUs (AMD EPYC).", "single points of a molecule or a capped cluster in HSE06-D3(BJ), ωB97M-V, r²SCAN+rVV10, in a triple-zeta basis, in PySCF, 2 runs (6 to 7 atoms): 34 to 66 s each on 8 vCPUs (AMD EPYC).", "CCSD(T) of a molecule or a capped cluster in a triple-zeta basis, with MP2 in a quadruple-zeta one, in PySCF (7 atoms): 43 s on 8 vCPUs (AMD EPYC).", "CCSD(T) of a molecule or a capped cluster in a triple-zeta basis, with MP2 in a quadruple-zeta one, in PySCF (6 atoms): 88 s on 16 vCPUs (AMD EPYC)."]}